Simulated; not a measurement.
{"stack_from_the_bottom_up": "Mo(110) | HfSi(010)", "subject": "The electrical resistance and the adhesion of a clean, sharp join of two conductors, as at the floor of a via in a chip's wiring.", "series": ["Sharp joins with Mo(110) (what changes is the other conductor, and with it the match of the lattices)", "Sharp joins with HfSi(010) (what changes is the other conductor, and with it the match of the lattices)"], "method": {"structure": "Plane-wave PAW r²SCAN in our DFT code, at 0 K, with a smooth cutoff centred on 450 eV and no spin–orbit coupling. The slab has 92 atoms and 71 Å², with vacuum beyond it and a dipole correction. Its crystals share one plane lattice, at which each bulk was relaxed along the normal. Each lead's outer planes keep that bulk's spacing, and the upper ones move as one block. The rest was relaxed with 12 k-points in the plane and 0.2 eV of Gaussian smearing, without spin.", "search": "The learned potentials PET-MAD-XS and PET-MAD proposed forms, in 765 relaxations and short anneals. Those varied each crystal's translation and twin, and the number of each lead's atoms at its face (by whole formula units), which come from or go to its bulk. The first, independent searches ended 0.00 and 0.10 J/m² over PET-MAD's lowest, and others went on from their forms, so a lower one may well exist. r²SCAN relaxed 6 forms, and the lowest that kept both leads' crystals whole is given. The faces, their terminations and orientation, and the repeat were chosen, and not searched. The interfaces were kept sharp, so mixing and reaction weren't tried.", "resistance": "Landauer transmission at zero bias between two semi-infinite perfect crystals, from plane-wave PAW DFT in our DFT code, in r²SCAN, PBEsol, LAK (the meta-GGA of Lebeda, Aschebrock and Kümmel) and PBEsol+SOC (with spin–orbit coupling), all on one structure. The junction's potential comes from a slab of 190 atoms, with about 15 Å or more of each crystal, k-points that span 57 Å or more, Fermi–Dirac occupations at 300 K and no search for lower electronic states. Each crystal's potential comes from a bulk run of its own. The plane waves fade out smoothly around 450 eV in r²SCAN, 300 eV in PBEsol, 570 eV in LAK and 300 eV in PBEsol+SOC. The conductance per area, G, is averaged over the electrons' energies at 300 K, with the atoms at rest, and is summed over 74 inequivalent k-points in r²SCAN, on a fixed mesh of 12×12. With G₁ and G₂ the perfect crystals' ballistic conductances, the specific resistance is 1/G − (1/G₁ + 1/G₂)/2, a formula that takes the arriving electrons' directions to be randomised. 1 fΩ m² is 10⁻¹⁵ Ω m².", "adhesion": "The work of adhesion parts two materials. A bare lead is left with a perfect, pure face, for which any atoms come from or go to its bulk. Each half keeps the stack's plane lattice, and was shaken and relaxed by r²SCAN, with no search for reconstructions. The energies are single points with 26 k-points and 0.15 eV of smearing, extrapolated to none, each with a search for lower electronic states, which tries other magnetic orders in r²SCAN only. PBEsol and RPBE use r²SCAN's structures, scaled evenly to their own mean volume of the two leads."}, "checks_and_errors": {"resistance": "This method missed its lab check. On sharp joins of 27 pairs of elemental metals, the main method differed from the resistances measured in cold, mostly sputtered multilayers by a factor of 1.8 on average, with 16 too high, and several off by over threefold. A magnet counted by a quarter of the sum of its two spins' resistances. Without the 4 pairs that mix most in those samples the mean factor was 1.6. Where two pairs' measurements differ by over 75%, it ordered them rightly 83% of the time. Through a layer of h-BN it was many orders of magnitude under the one measurement, whose transferred sheet may not have been in clean contact. We found no usable measurement for a conducting liner, a residue or a compound's join. As a second code, SIESTA with TBtrans repeated 88 of our smaller junctions in PBEsol, on the same structures and by the same formula. Of those, 53 had a liner or residue, and 81 were drawn at random. It gave no result on 2 more. It hadn't finished 2 more. Our DFT code's whole resistance differed from SIESTA's by a median 1.9%, and by at most 17%.", "adhesion": "Works of adhesion missed our lab check, on 12 similar pairs, nearly all with Cu. Clean cells at 0 K differed from the measurements, most of which were made hot, by 99% of their size on average (10 too high).", "our_tests_of_these_stacks": "In 12 stacks, longer leads with refined k-points moved the resistance by under 4%, but by 9% through graphene. In eight, denser k-points moved the work by under 1%. Relaxing 4 Å more of each lead moved the work by up to 3%, and the resistance by up to 4% in six joins and by 5, 9 and 21% through three crystalline films. In 12 joins drawn at random, a search of twice the effort from another seed found a form over 0.01 J/m² lower once, by 0.02 J/m². Another orientation can change both values far more. ", "limits": "A real join is often rough, mixed or contaminated. A small repeat has no widely spaced misfit dislocations, and fixes the crystals' orientation and strain."}, "layers_in_r²SCAN": {"lower Mo": {"crystal": "bcc", "surface_cells": 10, "principal_strains_in_the_plane_percent": [2.8, -1.6], "strain_along_the_normal_percent": -0.2}, "upper HfSi": {"crystal": "FeB type", "axes_of_its_indices_A": [6.9, 3.8, 5.2], "surface_cells": 2, "principal_strains_in_the_plane_percent": [1.7, -2.7], "strain_along_the_normal_percent": 0.4, "least_angle_between_its_closest_rows_and_those_of_the_crystal_below_deg": 4}, "atoms_added_to_the_lower_and_the_upper_lead's_perfect_face": [0, 2]}, "resistance": {"by_method": {"r²SCAN": {"specific_resistance_fOhm_m2": 6.08, "conductance_per_fOhm_m2": 0.1183, "perfect_crystal's_ballistic_conductance_per_fOhm_m2": {"lower Mo": 1.14, "upper HfSi": 0.258}, "percent_of_channels_reflected": {"lower Mo": 89.6, "upper HfSi": 54.1}, "percent_that_must_reflect_for_want_of_a_channel_at_the_same_wavevector_of_this_cell": {"lower Mo": 78.0, "upper HfSi": 4.0}, "change_in_the_resistance_on_every_other_k_point_percent": 3.5}, "PBEsol": {"specific_resistance_fOhm_m2": 5.84, "conductance_per_fOhm_m2": 0.1225, "perfect_crystal's_ballistic_conductance_per_fOhm_m2": {"lower Mo": 1.18, "upper HfSi": 0.262}, "percent_of_channels_reflected": {"lower Mo": 89.6, "upper HfSi": 53.3}, "percent_that_must_reflect_for_want_of_a_channel_at_the_same_wavevector_of_this_cell": {"lower Mo": 79.0, "upper HfSi": 3.0}, "change_in_the_resistance_on_every_other_k_point_percent": 2.8}, "LAK": {"specific_resistance_fOhm_m2": 6.16, "conductance_per_fOhm_m2": 0.1171, "perfect_crystal's_ballistic_conductance_per_fOhm_m2": {"lower Mo": 1.09, "upper HfSi": 0.26}, "percent_of_channels_reflected": {"lower Mo": 89.3, "upper HfSi": 54.9}, "percent_that_must_reflect_for_want_of_a_channel_at_the_same_wavevector_of_this_cell": {"lower Mo": 78.0, "upper HfSi": 6.0}, "change_in_the_resistance_on_every_other_k_point_percent": 3.1}, "PBEsol+SOC": {"specific_resistance_fOhm_m2": 7.62, "conductance_per_fOhm_m2": 0.0961, "perfect_crystal's_ballistic_conductance_per_fOhm_m2": {"lower Mo": 1.17, "upper HfSi": 0.212}, "percent_of_channels_reflected": {"lower Mo": 91.8, "upper HfSi": 54.6}, "percent_that_must_reflect_for_want_of_a_channel_at_the_same_wavevector_of_this_cell": {"lower Mo": 82.0, "upper HfSi": 3.0}, "change_in_the_resistance_on_every_other_k_point_percent": -1.2}}, "range_across_methods_as_percent_of_their_mean": 27.7, "what_it_adds_to_a_via_of_10_by_10_nm_in_r²SCAN_ohm": 60.8, "specific_resistance_if_the_join_scattered_every_electron_at_random_from_r²SCAN's_leads_fOhm_m2": 2.38}, "adhesion": {"lower Mo | upper HfSi": {"work_of_adhesion_J_m2": {"r²SCAN": 3.64, "PBEsol": 3.86, "RPBE": 3.13}, "work_functions_of_the_parted_faces_in_r²SCAN_eV": {"lower half": 4.54, "upper half": 3.53}}}, "with_copper_for_comparison": {"Cu(111) | Mo(110)": {"specific_resistance_fOhm_m2": {"r²SCAN": 1.46, "PBEsol": 1.39, "LAK": 1.53}, "work_of_adhesion_J_m2": {"r²SCAN": 3.58, "PBEsol": 3.82, "RPBE": 2.85}}, "Cu(111) | HfSi(010)": {"specific_resistance_fOhm_m2": {"r²SCAN": 4.42, "PBEsol": 4.49, "LAK": 4.36, "PBEsol+SOC": 5.4}, "work_of_adhesion_J_m2": {"r²SCAN": 2.63, "PBEsol": 2.86, "RPBE": 2.02}}}, "bonds_and_charges_in_r²SCAN": {"lower Mo | upper HfSi": {"spacing_of_the_two_first_layers_A": 2.23, "their_ranges_of_heights_A": [0.18, 0.8], "pairs_of_the_two_materials": {"Mo-Si": {"shortest_A": 2.46, "within_3.07_A": {"per_nm2": 26.8, "mean_A": 2.76}}, "Mo-Hf": {"shortest_A": 2.82, "within_3.48_A": {"per_nm2": 25.3, "mean_A": 3.07}}}, "atoms_at_the_interface": {"lower Mo": {"Mo": {"atoms": 10, "mean_bader_charge_e": -0.06}}, "upper HfSi": {"Hf": {"atoms": 5, "mean_bader_charge_e": 1.23}, "Si": {"atoms": 5, "mean_bader_charge_e": -1.09}}}}, "the leads' deeper relaxed planes": {"lower Mo": {"Mo": {"atoms": 20, "mean_bader_charge_e": 0.02}}, "upper HfSi": {"Hf": {"atoms": 8, "mean_bader_charge_e": 1.37}, "Si": {"atoms": 8, "mean_bader_charge_e": -1.4}}}, "net_bader_charge_e_per_nm2": {"lower Mo": -0.5, "upper HfSi": 0.5}}, "notes": ["In r²SCAN, PBEsol, LAK and PBEsol+SOC: a crystal's potential in the slab strays from its bulk's by over 0.15 eV somewhere, so the slab may be too short."], "structure": {"about": "The relaxed slab. Its first 20 atoms and its next 16 are perfect crystal, which the lower and the upper lead continue.", "cell_A": [[8.408, 0.0, 0.0], [-2.3628, 8.4466, 0.0], [0.0, 0.0, 33.0]], "atoms_A": [["Mo", 6.254, 1.689, 8.724], ["Mo", -1.181, 4.223, 8.724], ["Mo", -0.209, 6.757, 8.724], ["Mo", 3.127, 0.845, 8.724], ["Mo", 4.1, 3.379, 8.724], ["Mo", 5.072, 5.913, 8.724], ["Mo", 0.0, 0.0, 8.724], ["Mo", 0.973, 2.534, 8.724], ["Mo", 1.946, 5.068, 8.724], ["Mo", 2.918, 7.602, 8.724], ["Mo", -0.591, 2.112, 6.5], ["Mo", 0.382, 4.646, 6.5], ["Mo", 1.355, 7.18, 6.5], ["Mo", 4.69, 1.267, 6.5], ["Mo", 5.663, 3.801, 6.5], ["Mo", -1.772, 6.335, 6.5], ["Mo", 1.563, 0.422, 6.5], ["Mo", 2.536, 2.956, 6.5], ["Mo", 3.509, 5.49, 6.5], ["Mo", 4.482, 8.024, 6.5], ["Hf", 4.262, 6.133, 23.959], ["Hf", 1.239, 1.909, 23.959], ["Hf", 6.215, 2.973, 23.959], ["Hf", 0.829, 7.197, 23.959], ["Si", -1.95, 7.637, 23.959], ["Si", 3.435, 3.414, 23.959], ["Si", 0.074, 4.588, 23.959], ["Si", 5.459, 0.365, 23.959], ["Hf", -1.462, 5.741, 25.852], ["Hf", 3.924, 1.518, 25.852], ["Hf", 7.356, 0.454, 25.852], ["Hf", 1.971, 4.677, 25.852], ["Si", 4.75, 4.237, 25.852], ["Si", 1.728, 0.014, 25.852], ["Si", 2.726, 7.285, 25.852], ["Si", -0.296, 3.062, 25.852], ["Mo", 1.564, 0.412, 15.343], ["Mo", 2.543, 2.956, 15.386], ["Mo", 3.449, 5.461, 15.356], ["Mo", 4.493, 8.018, 15.428], ["Mo", -0.569, 2.137, 15.357], ["Mo", 0.384, 4.659, 15.478], ["Mo", 1.389, 7.184, 15.303], ["Mo", 4.675, 1.264, 15.399], ["Mo", 5.663, 3.805, 15.435], ["Mo", -1.77, 6.341, 15.417], ["Mo", 3.118, 0.847, 13.146], ["Mo", 4.114, 3.374, 13.175], ["Mo", 5.07, 5.906, 13.189], ["Mo", 6.026, 8.438, 13.171], ["Mo", 0.985, 2.55, 13.176], ["Mo", 1.928, 5.052, 13.174], ["Mo", 2.942, 7.613, 13.164], ["Mo", 6.252, 1.689, 13.174], ["Mo", -1.187, 4.229, 13.196], ["Mo", -0.201, 6.745, 13.164], ["Mo", 4.689, 1.265, 10.952], ["Mo", 5.665, 3.802, 10.96], ["Mo", -1.771, 6.334, 10.957], ["Mo", 1.557, 0.422, 10.956], ["Mo", 2.539, 2.961, 10.95], ["Mo", 3.507, 5.487, 10.957], ["Mo", 4.485, 8.019, 10.956], ["Mo", -0.59, 2.114, 10.954], ["Mo", 0.377, 4.643, 10.955], ["Mo", 1.358, 7.176, 10.949], ["Hf", 7.135, 4.479, 17.842], ["Hf", 2.813, 7.827, 17.701], ["Hf", -2.245, 8.358, 17.804], ["Hf", 4.199, 3.138, 17.748], ["Si", 6.433, 1.795, 17.404], ["Si", 0.058, 6.794, 17.329], ["Si", 4.8, 5.922, 17.38], ["Si", 0.962, 2.544, 17.343], ["Hf", 4.295, 6.126, 20.069], ["Hf", 1.266, 1.948, 20.032], ["Hf", 6.193, 2.873, 20.23], ["Hf", 0.8, 7.224, 20.044], ["Si", -1.902, 7.644, 20.259], ["Si", 3.439, 3.479, 20.182], ["Si", 0.067, 4.518, 20.145], ["Si", 5.499, 0.25, 20.162], ["Hf", -1.43, 5.723, 22.073], ["Hf", 3.946, 1.527, 22.071], ["Hf", 7.381, 0.46, 22.111], ["Hf", 1.973, 4.699, 22.063], ["Si", 4.742, 4.256, 22.043], ["Si", 1.747, 0.045, 22.03], ["Si", 2.719, 7.303, 22.028], ["Si", -0.271, 3.059, 22.032], ["Hf", 1.928, 4.953, 18.127], ["Si", 2.822, 0.799, 17.487]]}, "run_times": ["r²SCAN relaxation of a bulk crystal, in our DFT code (1 atoms): 4 s on 8 vCPUs (AMD EPYC).", "r²SCAN relaxation of a bulk crystal, in our DFT code (8 atoms): 15 s on 16 vCPUs (AMD EPYC).", "r²SCAN relaxation of the bulk crystals on their common plane lattice, in our DFT code (8 atoms): 54 s on 16 vCPUs (AMD EPYC).", "search for the stack's forms with the learned potentials PET-MAD-XS and PET-MAD, 4 runs (90 to 92 atoms): 302 to 508 s each on 16 vCPUs (AMD EPYC, Intel Xeon).", "r²SCAN relaxation of the stack, in our DFT code, 6 runs (90 to 92 atoms): 567 to 6,616 s each on 16 vCPUs (Intel Xeon).", "r²SCAN single point of a strained bulk crystal, in our DFT code (8 atoms): 185 s on 16 vCPUs (Intel Xeon).", "r²SCAN single point, in our DFT code, 3 runs (40 to 92 atoms): 1,368 to 2,586 s each on 16 vCPUs (Intel Xeon, Intel Xeon 6975P-C).", "r²SCAN relaxation of one of the parted halves, in our DFT code, 2 runs (40 to 50 atoms): 76 to 128 s each on 16 vCPUs (Intel Xeon, Intel Xeon 6975P-C).", "PBEsol relaxation of a bulk crystal, in our DFT code (1 atoms): 6 s on 8 vCPUs (AMD EPYC).", "PBEsol relaxation of a bulk crystal, in our DFT code (8 atoms): 26 s on 16 vCPUs (Intel Xeon 6975P-C).", "PBEsol single point, in our DFT code, 3 runs (40 to 92 atoms): 180 to 752 s each on 16 vCPUs (AMD EPYC 9R45, Intel Xeon).", "RPBE relaxation of a bulk crystal, in our DFT code (1 atoms): 6 s on 8 vCPUs (AMD EPYC).", "RPBE relaxation of a bulk crystal, in our DFT code (8 atoms): 27 s on 16 vCPUs (Intel Xeon 6975P-C).", "RPBE single point, in our DFT code, 3 runs (40 to 92 atoms): 478 to 1,219 s each on 16 vCPUs (Intel Xeon).", "PBEsol single point of a strained bulk crystal, in our DFT code (8 atoms): 53 s on 16 vCPUs (AMD EPYC).", "RPBE single point of a strained bulk crystal, in our DFT code (8 atoms): 97 s on 16 vCPUs (Intel Xeon 6975P-C).", "r²SCAN transmission in our DFT code (190 atoms): 126 s on one H100.", "PBEsol transmission in our DFT code (190 atoms): 87 s on one H100.", "LAK transmission in our DFT code (190 atoms): 153 s on one H100.", "PBEsol+SOC transmission in our DFT code (190 atoms): 434 s on one H100."]}